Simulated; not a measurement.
{"material": "amorphous SiO₂/largely crystalline HfO₂ with an oxide layer of 75% Sr and 25% V", "family": "dipole layers between amorphous silica and largely crystalline hafnia", "design": {"dopant": "V", "codopant": "Sr", "share": 75}, "added_cations_1e14_per_cm2": {"Sr": 5.44, "V": 1.81}, "method": "Learned potentials made this structure. NEP89 quenched the two films, and PET-MAD relaxed them, and then, with every mass set to 25 u, melted the middle of the stack at 5000 K, held it at 3200 K for 4.5 ps, cooled it to 1400 K in 9 ps and then to 100 K, and relaxed it. r²SCAN at 500 eV (PAW, Γ point, dipole correction) then relaxed it for up to 12 steps, towards 0.12 eV/Å. Atoms tagged 0 stayed where the potentials put them, and those tagged 2 moved as one body. The undoped stacks' and crystalline oxides' values were calculated beforehand in the DFT code, with the same PAW files. A threshold shift is the vacuum step of a blank, which is the same stack with a layer of HfO₂, less this stack's.", "check_against_measurements": "This method missed its check: for six elements, differences between mean shifts were 0.32 V off, where 0.25 was allowed and predicting no change gives 0.44. That supports a large change's direction, and not its size. The other quantities are unchecked. Measured with Sr alone, in other stacks: the most negative of five caps of unknown dose (Kirsch et al., Applied Physics Letters, 2008), whose shifts were 0.25 to 0.6 V in size (Sivasubramani et al., VLSI Symposium 2007). No measured shift was compared for V.", "limits": "There is no silicon channel, gate metal or fixed charge, and the layer was put at the interface by hand. The potentials have no explicit long-range electrostatics. PET-MAD's energies favour large dipoles more than r²SCAN's do, so it probably exaggerates differences between layers. The slab's free faces can set its gap. The melt's height is fixed by an assumed volume for each oxide, which the added thickness mostly repeats.", "note": "This is one small glass. Its step scatters from glass to glass by 0.6 to 1.2 V, depending on the layer, so only the mean of many is a prediction. A state's shares are as the DFT code divides it among the atoms, and another division would give other shares.", "zero_of_the_shifts": "The blank only adds HfO₂ to HfO₂, which should shift nothing, yet its vacuum step lies 0.26 ± 0.05 V from that of the stack with no layer, for an unknown cause. So the zero of these shifts is unsure by about that much, and those from the blank were mostly more negative than the measured ones.", "threshold_shift_of_all_cells_V": {"mean": -0.966, "standard_error": 0.083, "cells": 128, "mean_from_the_stack_with_no_layer": -0.702}, "r2SCAN": {"vacuum_step_hafnia_less_silica_eV": -1.208, "slab_gap_eV": 2.921, "highest_filled_state_shares": {"O": 0.95, "Si": 0.01, "Hf": 0.02, "Sr": 0.02, "V": 0.0}, "lowest_empty_state_shares": {"O": 0.29, "Si": 0.0, "Hf": 0.03, "Sr": 0.01, "V": 0.66}, "threshold_shift_V": -0.144, "largest_force_left_eV_per_angstrom": 1.154, "dopants": {"Sr": {"effective_coordination_number": 5.28, "oxygen_bond_angstrom": 2.534, "share_of_its_oxygens_on_Si": 0.36, "share_of_its_oxygens_on_Hf": 0.79}, "V": {"effective_coordination_number": 3.86, "oxygen_bond_angstrom": 1.714, "share_of_its_oxygens_on_Si": 0.12, "share_of_its_oxygens_on_Hf": 0.62}}, "Si_O_Si_bridges": 44, "oxygens_on_one_Si": 9, "O_O_bonds": 0}, "structure_from_the_learned_potentials": {"cell_angstrom": [10.5, 10.5, 29.0], "elements": "O O O O Si O O Si O Si O Si O O O O O Si Si O O Si Si Si O Si O O O Si O O O Si Si O O O Si O Si O O Si O Si O O Si O O O O O Si O O O O O O Si O Si Si O O O Si O O Si O O Hf O O O O O Hf O Hf Hf O O O Hf Hf O Hf Hf O O Hf Hf O O O O O O O O O Hf O O Hf Hf O O O O O O O Hf O O O Hf Hf Hf O Hf Hf O O O Hf O O O Hf O O O Hf O Hf O Hf O Sr O O V O O O Sr Sr Sr O O V O Sr O O O Sr", "tags": "1110101011001110101010100111111101010000011100000000000110011100111100011122121222121121222221111111221212212122121121211121112222122112211121221111111111111111111", "positions_angstrom": [[2.87, 3.874, 14.188], [7.564, 8.169, 9.589], [10.484, 0.176, 11.512], [5.884, 2.443, 5.41], [10.022, 1.535, 10.721], [0.564, 1.267, 5.325], [5.336, 1.684, 14.602], [8.22, 1.629, 8.21], [8.751, 5.954, 9.313], [3.836, 5.298, 10.243], [4.979, 0.571, 7.176], [3.121, 4.092, 7.593], [6.18, 8.505, 11.94], [0.236, 9.125, 9.53], [0.987, 7.989, 11.725], [8.508, 2.124, 5.171], [8.647, 1.68, 9.794], [9.2, 8.319, 5.788], [1.387, 8.176, 8.89], [8.0, 7.351, 5.182], [5.579, 1.166, 9.694], [5.835, 0.018, 8.429], [7.502, 8.029, 11.23], [1.862, 1.843, 8.688], [3.276, 1.653, 5.542], [4.297, 7.851, 8.962], [10.158, 2.651, 11.871], [3.09, 5.042, 8.863], [10.33, 5.58, 11.436], [1.143, 6.444, 11.065], [8.128, 4.09, 11.382], [1.048, 6.695, 9.456], [7.012, 6.582, 7.459], [8.785, 5.476, 10.882], [3.934, 6.487, 6.08], [2.893, 8.518, 9.448], [9.583, 1.3, 7.407], [5.411, 6.386, 5.386], [4.66, 1.943, 6.36], [0.157, 7.94, 5.138], [6.974, 6.236, 5.857], [8.913, 8.75, 11.64], [3.147, 1.952, 9.634], [8.7, 2.996, 12.526], [1.915, 0.639, 7.596], [9.534, 1.0, 5.804], [1.792, 3.168, 7.725], [2.84, 7.321, 5.221], [8.152, 7.243, 8.419], [7.395, 0.229, 8.022], [2.162, 9.77, 5.335], [4.149, 7.168, 7.522], [7.429, 4.682, 5.539], [3.195, 5.057, 6.305], [1.643, 8.293, 5.718], [4.412, 1.974, 11.977], [4.72, 6.68, 10.047], [9.048, 9.944, 5.537], [7.467, 2.858, 7.452], [7.772, 6.48, 11.704], [4.726, 3.953, 10.472], [5.904, 2.466, 15.915], [4.41, 3.12, 7.449], [1.981, 0.748, 5.951], [4.52, 2.259, 10.421], [0.627, 1.815, 9.628], [5.34, 9.072, 8.86], [2.643, 5.77, 11.313], [7.337, 3.072, 5.844], [9.196, 7.953, 7.391], [1.437, 8.235, 7.315], [10.401, 9.122, 11.135], [5.24, 8.948, 17.655], [0.662, 8.793, 20.202], [2.167, 0.546, 23.434], [0.415, 6.944, 23.858], [8.022, 5.323, 15.928], [2.171, 9.792, 21.849], [6.841, 0.505, 19.178], [5.668, 9.8, 21.846], [9.166, 0.547, 23.432], [5.668, 7.273, 22.047], [9.262, 8.843, 19.592], [5.667, 0.55, 23.43], [1.882, 6.418, 13.834], [2.723, 3.408, 17.608], [5.667, 2.023, 22.04], [5.739, 5.012, 19.801], [7.419, 8.386, 22.33], [7.418, 4.504, 23.803], [5.667, 5.799, 23.435], [0.419, 3.132, 22.332], [3.919, 4.503, 23.806], [5.402, 1.578, 17.178], [9.242, 3.688, 15.964], [1.687, 1.593, 17.203], [10.3, 2.139, 16.915], [3.78, 8.586, 20.165], [5.378, 3.986, 15.652], [0.447, 4.6, 15.439], [0.418, 4.502, 23.803], [9.168, 7.268, 22.037], [4.253, 0.562, 19.712], [7.421, 6.946, 23.857], [9.459, 7.11, 18.617], [7.418, 3.136, 22.329], [2.168, 7.265, 22.044], [1.731, 1.728, 19.349], [3.916, 8.384, 22.334], [2.259, 3.95, 19.507], [7.418, 9.754, 23.805], [0.416, 9.752, 23.8], [5.842, 6.321, 17.903], [2.168, 2.015, 22.042], [9.33, 10.201, 18.316], [7.064, 3.125, 20.206], [3.916, 6.945, 23.862], [9.7, 5.193, 19.797], [9.169, 2.018, 22.042], [3.553, 10.332, 13.31], [4.098, 3.255, 20.258], [5.548, 2.042, 19.18], [3.917, 3.136, 22.331], [7.851, 6.211, 17.664], [1.079, 5.634, 19.369], [2.346, 10.397, 19.806], [2.167, 5.796, 23.435], [5.667, 4.551, 21.848], [3.917, 1.695, 23.858], [3.919, 9.754, 23.807], [4.405, 5.092, 17.042], [7.416, 1.697, 23.855], [9.165, 9.796, 21.847], [7.597, 5.736, 19.746], [5.573, 9.435, 19.615], [9.168, 4.545, 21.846], [0.418, 1.693, 23.861], [3.757, 5.496, 19.058], [3.482, 1.671, 13.865], [2.332, 1.348, 15.411], [9.167, 5.798, 23.429], [5.681, 3.849, 18.215], [0.418, 8.382, 22.329], [2.17, 4.544, 21.85], [6.1, 0.247, 12.712], [7.556, 7.989, 16.616], [5.114, 6.764, 15.402], [1.979, 5.15, 14.892], [5.938, 9.302, 15.056], [9.109, 4.4, 18.064], [7.818, 1.707, 12.616], [3.639, 8.065, 13.151], [7.579, 0.061, 16.737], [9.145, 1.93, 19.224], [8.788, 3.794, 13.926], [2.02, 10.092, 17.902], [5.852, 8.126, 16.215], [7.543, 2.414, 16.029], [6.766, 5.243, 13.913], [0.247, 3.47, 20.254], [2.716, 5.929, 16.347], [7.317, 8.494, 20.201], [2.187, 7.45, 18.393]]}, "structure_after_r2SCAN": {"cell_angstrom": [10.5, 10.5, 29.0], "elements": "O O O O Si O O Si O Si O Si O O O O O Si Si O O Si Si Si O Si O O O Si O O O Si Si O O O Si O Si O O Si O Si O O Si O O O O O Si O O O O O O Si O Si Si O O O Si O O Si O O Hf O O O O O Hf O Hf Hf O O O Hf Hf O Hf Hf O O Hf Hf O O O O O O O O O Hf O O Hf Hf O O O O O O O Hf O O O Hf Hf Hf O Hf Hf O O O Hf O O O Hf O O O Hf O Hf O Hf O Sr O O V O O O Sr Sr Sr O O V O Sr O O O Sr", "tags": "1110101011001110101010100111111101010000011100000000000110011100111100011122121222121121222221111111221212212122121121211121112222122112211121221111111111111111111", "positions_angstrom": [[2.711, 4.032, 13.907], [7.613, 8.21, 9.576], [10.515, 0.268, 11.516], [5.884, 2.443, 5.41], [10.037, 1.618, 10.735], [0.564, 1.267, 5.325], [5.305, 2.171, 14.387], [8.22, 1.629, 8.21], [8.81, 5.963, 9.245], [3.937, 5.308, 10.193], [4.979, 0.571, 7.176], [3.121, 4.092, 7.593], [6.32, 8.548, 12.014], [0.319, 9.183, 9.513], [1.094, 8.196, 11.788], [8.508, 2.124, 5.171], [8.653, 1.685, 9.807], [9.2, 8.319, 5.788], [1.448, 8.149, 8.93], [8.0, 7.351, 5.182], [5.613, 1.159, 9.706], [5.835, 0.018, 8.429], [7.602, 8.1, 11.205], [1.862, 1.843, 8.688], [3.276, 1.653, 5.542], [4.344, 7.852, 8.946], [10.138, 2.733, 11.896], [3.116, 5.034, 8.862], [10.366, 5.62, 11.443], [1.282, 6.488, 11.416], [8.148, 4.117, 11.24], [1.174, 6.766, 9.708], [7.012, 6.582, 7.459], [8.887, 5.506, 10.807], [3.934, 6.487, 6.08], [2.971, 8.565, 9.419], [9.583, 1.3, 7.407], [5.411, 6.386, 5.386], [4.66, 1.943, 6.36], [0.157, 7.94, 5.138], [6.974, 6.236, 5.857], [8.999, 8.824, 11.614], [3.184, 1.92, 9.557], [8.69, 3.17, 12.522], [1.915, 0.639, 7.596], [9.534, 1.0, 5.804], [1.792, 3.168, 7.725], [2.84, 7.321, 5.221], [8.152, 7.243, 8.419], [7.395, 0.229, 8.022], [2.162, 9.77, 5.335], [4.149, 7.168, 7.522], [7.429, 4.682, 5.539], [3.195, 5.057, 6.305], [1.643, 8.293, 5.718], [4.281, 1.941, 11.871], [4.856, 6.661, 9.961], [9.048, 9.944, 5.537], [7.467, 2.858, 7.452], [7.874, 6.536, 11.597], [4.817, 3.929, 10.385], [5.783, 3.043, 15.67], [4.41, 3.12, 7.449], [1.981, 0.748, 5.951], [4.526, 2.276, 10.339], [0.649, 1.911, 9.656], [5.4, 9.061, 8.844], [2.868, 5.798, 11.314], [7.337, 3.072, 5.844], [9.196, 7.953, 7.391], [1.437, 8.235, 7.315], [10.492, 9.209, 11.11], [5.191, 9.682, 17.341], [0.688, 9.481, 19.884], [2.188, 1.283, 23.102], [0.435, 7.682, 23.526], [8.047, 6.011, 15.652], [2.191, 10.53, 21.517], [6.816, 1.284, 18.803], [5.688, 10.537, 21.514], [9.187, 1.284, 23.1], [5.688, 8.01, 21.715], [9.292, 9.514, 19.251], [5.688, 1.287, 23.098], [1.434, 6.375, 13.146], [2.361, 3.97, 17.18], [5.688, 2.76, 21.708], [5.786, 5.726, 19.448], [7.439, 9.124, 21.998], [7.438, 5.241, 23.471], [5.688, 6.536, 23.102], [0.439, 3.869, 22.0], [3.939, 5.241, 23.474], [4.949, 2.435, 16.914], [9.112, 4.269, 15.796], [1.53, 2.121, 16.882], [10.098, 2.597, 16.557], [3.83, 9.296, 19.833], [5.373, 4.596, 15.258], [0.446, 4.958, 15.277], [0.438, 5.239, 23.471], [9.188, 8.005, 21.705], [4.267, 1.297, 19.44], [7.441, 7.684, 23.524], [9.566, 7.756, 18.334], [7.439, 3.874, 21.997], [2.188, 8.002, 21.711], [1.694, 2.34, 19.024], [3.937, 9.122, 22.001], [2.231, 4.549, 19.052], [7.438, 10.492, 23.472], [0.436, 10.489, 23.468], [5.955, 7.137, 17.659], [2.188, 2.752, 21.71], [9.404, 10.859, 17.972], [7.037, 3.889, 19.869], [3.936, 7.682, 23.53], [9.751, 5.855, 19.504], [9.189, 2.755, 21.71], [3.746, 10.394, 13.542], [4.108, 4.028, 19.87], [5.511, 2.786, 18.801], [3.937, 3.873, 21.999], [7.937, 6.907, 17.406], [1.126, 6.268, 19.015], [2.382, 11.059, 19.491], [2.188, 6.533, 23.103], [5.687, 5.288, 21.516], [3.937, 2.432, 23.526], [3.939, 10.491, 23.475], [4.642, 5.954, 16.576], [7.437, 2.434, 23.523], [9.186, 10.533, 21.514], [7.657, 6.437, 19.448], [5.632, 10.222, 19.292], [9.189, 5.282, 21.513], [0.438, 2.431, 23.529], [3.754, 6.136, 18.441], [3.469, 1.774, 13.766], [2.015, 1.647, 15.075], [9.188, 6.535, 23.097], [5.817, 4.644, 17.805], [0.439, 9.119, 21.997], [2.19, 5.281, 21.518], [6.129, 0.406, 12.579], [7.742, 8.788, 16.564], [5.326, 7.561, 15.204], [1.881, 5.345, 14.473], [6.387, 10.127, 14.917], [9.129, 5.039, 17.787], [7.935, 1.836, 12.914], [3.476, 8.139, 13.338], [8.593, 0.709, 15.702], [9.012, 2.556, 18.942], [8.732, 4.2, 13.776], [2.023, 10.672, 17.604], [6.068, 8.974, 16.057], [7.408, 2.97, 15.96], [6.796, 5.85, 13.67], [0.251, 4.12, 19.915], [2.921, 6.406, 15.473], [7.352, 9.248, 19.869], [2.237, 8.131, 18.179]]}, "run_times": ["melt and quench of 2 cells with the learned potential PET-MAD, 64 runs (163 atoms): 2,560 to 5,248 s each on 4 vCPUs (AMD EPYC, Intel Xeon).", "r²SCAN relaxation, 128 runs (163 atoms): 107 to 1,574 s each on 16 vCPUs (AMD EPYC, Intel Xeon).", "HSE06 single point, 4 runs (163 atoms): 439 to 1,027 s each on 16 vCPUs (AMD EPYC, Intel Xeon)."]}